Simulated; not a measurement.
{"formula": "La2Pt4BiSb3", "space_group": "P-4m2", "property": "optical response and colour of a metal", "method": {"name": "r²SCAN", "program": "dft", "known_error": "In our tests on 21 metals, its reflectance near 633 nm missed the measured one by 4 percentage points in the median, but by 19 to 28 in copper, TiN and AuAl₂, and in an earlier test by 38 in VN."}, "notes": ["The spectrum is that of independent particles, without local fields or spin–orbit coupling. The free electrons' damping isn't calculated, but taken as 0.1 eV. The transitions between bands are smeared by 0.1 eV, and their lifetimes, which would smooth peaks and dips, are left out.", "A reflectance is a flat surface's at normal incidence, and the colour is that of its mirror reflection in daylight. They and ε are means over polarisations. The film is free-standing and has that mean ε, and the sunlight is AM1.5G. The sphere is far smaller than the wavelength, and a value for a range is a mean over photon energy.", "r²SCAN misplaces the f levels of La, so the transitions from or to them are unreliable.", "The lowest plasmon is taken as the first energy at which ε₁ rises through zero with an ε₂ under 2, or under 5 if that zero is sharp. The strongest peak of energy loss can lie far higher. Over 8 eV ε₁ often grazes zero, so the plasmon can be many eV wide, and another zero could have counted. Its energy hasn't been tested against measurement."], "values": {"unscreened_plasma_energy_of_free_electrons_eV": 3.78, "least_unscreened_plasma_energy_over_polarisations_eV": 2.82, "polarisation_of_plasmon_and_onset": "across c", "lowest_plasmon_eV": 13.03, "interband_onset_eV": null, "reflectance_percent": {"450 nm": 47, "550 nm": 52, "633 nm": 51, "650 nm": 51}, "permittivity_at_633_nm": {"ε1": 0.9, "ε2": 18}, "interband_ε2": {"0.5 eV": 70, "0.75 eV": 48, "1 eV": 26, "1.25 eV": 18, "1.5 eV": 19, "2 eV": 17, "3 eV": 10, "5 eV": 8.9}, "colour_CIELAB": {"L*": 76, "a*": -1, "b*": 4, "C*": 4}, "sunlight_absorbed_by_an_opaque_piece_percent": 44, "daylight_through_a_10_nm_film_percent": 27, "width_of_hyperbolic_range_eV": 0.0, "absorption_of_a_small_sphere_in_water_um2_per_um3": {"400 to 700 nm": 18, "700 to 1350 nm": 6.9}, "mean_interband_ε2_from_800_to_2500_nm": 33}, "structure": {"cell": {"a": 4.725, "c": 10.538}, "sites": [["La", "2g", 0, 0.5, 0.2309], ["Pt", "1a", 0, 0, 0], ["Pt", "1b", 0.5, 0.5, 0], ["Pt", "2g", 0, 0.5, 0.6311], ["Bi", "1c", 0.5, 0.5, 0.5], ["Sb", "1d", 0, 0, 0.5], ["Sb", "2g", 0, 0.5, 0.8761]], "relaxed_in": "r²SCAN", "starting_structure": "a calculated one from the Alexandria database"}, "ground_state": {"method": "r²SCAN", "program": "dft", "energy_above_hull_meV_per_atom": 50, "magnetic_order": "none"}, "notes_on_the_results": {"notes": ["The free electrons' plasma energy is 3.78 eV (4.2 across c and 2.8 along c). The plasmon is given for light polarised across c, where the crystal conducts best. That polarisation's ε₁ first rises through zero at 3.13 eV, but with an ε₂ of 9.9 that is too damped to count as a plasmon. The lowest zero that is sharp, or has little loss, is the plasmon at 13.03 eV.", "For light polarised across c, the ε₂ of the transitions between bands is already over 1 at 0.3 eV, the lowest energy that is looked at, so no onset is given. A clear window, in which it stays under 1 just above the plasmon, is looked for only where the plasmon lies under 5 eV.", "At 633 nm, by axis, ε is −0.97 + 18i across c and 4.6 + 17i along c. Depending on the polarisation, it reflects 53% across c and 48% along c, a contrast of 5 points.", "The absorption of a small sphere of it in water has no strong, clear peak between 0.5 and 5 eV, but rises to 44 μm² per μm³ by 5 eV. The sphere's plasmon needs ε₁ near −3.5 and a small ε₂.", "From 1.37 eV to 3.13 eV, ε₁ is negative for one polarisation and positive for another, and that is the widest of several such stretches. But to count as hyperbolic it has to be larger in size than ε₂ in both, and no such range is 0.05 eV wide. Within that stretch it comes nearest at 1.64 eV, where ε is −2.7 + 21i across c and 7.3 + 13i along c."]}, "run_times": {"this_property": ["r²SCAN single point with independent-particle optics (10 atoms, 256 k-points, 128-point k-mesh for the optics, 188 bands, k·p interpolation between the k-points): 3.1 min on 4 vCPUs (AMD EPYC)."]}}